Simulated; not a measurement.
{"formula": "LiAgF4", "space_group": "C2/c", "property": "orbital make-up of the electronic states", "method": {"name": "r²SCAN, with Löwdin's projections of the states", "program": "our DFT code", "known_error": "In our tests on 61 crystals, our DFT code and VASP agreed within 0.05 eV on a centre and 1 point on a share nine times in ten, but another choice of orbitals often changes a share by 10 to 60% of itself, and typically moves a centre by 0.1 eV, or by 0.3 for an early metal's d and 0.7 for a metal's p."}, "notes": ["Our DFT code projects the states on free atoms' orbitals, made orthogonal by Löwdin's method, and our own script averages over energy, so counts and shares are approximate.", "A shell's centre is the mean energy of the middle 80% of its filled states, over all its element's atoms, and its marks are the means around their 10% and 90% points. Its count includes its share of the bonds, so a formally empty shell has one too.", "What a shell has below the lowest energy that is counted, as in the 2s bands of N, O and F, is left out, so its count can be short.", "Energies are from the valence-band top, and states are counted down to −12 eV. A shell may have gaps between its marks, so its centre is a mean and needn't be a level. Weight in a distant band can pull a mark far out, and the centre too.", "The shares of the highest filled and the lowest empty state are means over any states that are degenerate with them. Those within 0.3 eV can differ, since a flatter band nearby can outweigh that state.", "The rest of the states lies in shells that aren't named, such as most elements' outer s, or in no orbital, as between the atoms. Most metals' empty p shells aren't projected on, so their neighbours' counts and shares take in part of that weight.", "The remaining notes are on the crystal's structure and ground state.", "In our tests on oxides and fluorides of Cu or Ag that is beyond divalent, the gap in r²SCAN was typically 45 to 65% narrower than HSE06's, which may itself be too wide."], "values": {"filled_shells": {"Ag 4d": {"electrons_per_atom": 8.9, "centre_eV": -3.0, "lower_mark_eV": -5.4, "upper_mark_eV": -0.5}, "F 2p": {"electrons_per_atom": 5.6, "centre_eV": -2.19, "lower_mark_eV": -4.7, "upper_mark_eV": -0.6}}, "shares_within_0.3_eV_of_the_valence_band_top_percent": {"F 2p": 61, "Ag 4d": 37, "the rest": 2}, "shares_within_0.3_eV_of_the_conduction_band_bottom_percent": {"F 2p": 52, "Ag 4d": 45, "the rest": 3}, "shares_of_the_highest_filled_state_percent": {"F 2p": 63, "Ag 4d": 36, "the rest": 2}, "shares_of_the_lowest_empty_state_percent": {"F 2p": 52, "Ag 4d": 45, "the rest": 3}}, "structure": {"cell": {"a": 10.861, "b": 5.887, "c": 4.871, "beta": 112.76}, "sites": [["Li", "4e", 0, 0.1692, 0.25], ["Ag", "4c", 0.25, 0.25, 0], ["F", "8f", 0.1087, 0.1034, 0.6751], ["F", "8f", 0.1304, 0.3655, 0.1731]], "relaxed_in": "r²SCAN", "starting_structure": "a calculated one from the Materials Project"}, "ground_state": {"method": "r²SCAN", "program": "our DFT code", "energy_above_hull_meV_per_atom": 0, "magnetic_order": "none"}, "run_times": {"this_property": ["Our DFT code, r²SCAN single point with density of states (12 atoms, 150 k-points, 1,573-point k-mesh for the density of states): 15 s on 16 vCPUs (AMD EPYC)."]}}